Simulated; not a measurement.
{"material": "amorphous Hf₀.₉Mg₀.₁O₁.₉ on Ge", "family": "amorphous insulators on silicon, germanium and other cubic channels", "design": {"channel": "Ge", "host": "Hf", "guest": "Mg", "share": 0.1, "nitrogen": 0}, "what": "one periodic stack of amorphous Hf₀.₉Mg₀.₁O₁.₉ and Ge(001), with two interfaces", "formula": "Hf38Mg4Ge88O96", "method": "A stack is periodic, with two abrupt interfaces on Ge(001), and has no native oxide, interlayer, hydrogen or fixed charge. The insulator has just enough extra anions to take the electrons of the faces' cut bonds. The insulator was melted and quenched between the faces by the learned potential PET-MAD, with every mass set to 25 u, under restraints that keep the channel whole, its back bonds free of anions, the anions apart and the film unpolarised. Then r²SCAN relaxed it for up to about eight steps at one k-point, with the channel's inner planes held, and lined up the two sides by the potentials at their atoms. The insulator's edges are medians over 6 cells of the glass alone, which PET-MAD quenched and r²SCAN relaxed. They are from PBE0 with 1/ε∞ of exact exchange, in one snapshot of PET-MAD's zero-point and 300 K vibrations. The channel's edges are HSE06's at r²SCAN's lattice, with the valence edge raised as spin–orbit coupling raises r²SCAN's. The code is our DFT code, but for the channel's lattice and spin–orbit shift and the glass's ε∞, which are VASP's.", "check_against_measurements": {"summary": "This method failed its check, against internal photoemission from one group on 12 channels and photoemission from seven groups on silicon. Between channels, a change in the insulator's conduction edge over the channel's valence edge was 0.68 eV off (root mean square), where 0.5 was allowed and predicting no change gives 0.70. A change of insulator was 0.69 eV off for electrons, against 0.64, and 0.87 for holes, against 0.92. Without silica, both were about twice as far off as predicting no change. Against internal photoemission, the conduction edges of insulators other than silica lay 0.5 eV too low on silicon, on average, and 0.5 eV too high on germanium. Barriers for holes were 0.7 eV too high on average, and Al₂O₃'s and HfO₂'s on silicon 0.9 to 2.3 eV too high. Nine of the alloy channels weren't compared, SiGe among them. The channel's gap, which the barrier for electrons subtracts, is unchecked, as are the density, the permittivity and the bonds.", "properties": {}}, "caveats": ["The potential feels no long-range field, and it sets where the ions near the interface end up, and so the interface's dipole. Melting eight pairs again in r²SCAN moved their mean barriers by up to 0.7 eV, and the standard errors leave that out.", "A stack has a gap if r²SCAN gives it over 0.3 eV at its one k-point. The others are averaged in, and the mean is unsound if they are the majority.", "By our own rule, a cell is partly crystallised if its cations' strongest Bragg peak is over half a perfect crystal's. Glassy ones have 0.15 to 0.4 of it, and some lie between.", "The hybrid's gaps of these glasses can miss those of real films by about 2 eV either way. Silica's is 9.9 eV against a measured 8.9 (Afanas'ev and Stesmans, 2000)."], "against_photoemission": "This very pair wasn't compared. In the check's HfO₂ on Ge, the insulator's conduction edge over the channel's valence edge is 0.52 eV above one group's measured value, and the barrier for holes is within 0.1 eV of what follows from that group's gap of the insulator. This design may miss by another amount.", "this_stack": {"electron_barrier_ev": 3.555, "hole_barrier_ev": 1.819, "r2scan_gap_at_one_k_point_ev": 0.166}, "mean_of_all_stacks": {"electron_barrier_ev": 2.635, "hole_barrier_ev": 2.74, "percent_with_a_gap": 90.0}, "partly_crystallised": false, "strongest_bragg_peak_of_the_cations": 0.217, "mean_atom_of_the_channel_faces": {"bonds_to_insulator_anions": 1.938, "bonds_to_insulator_cations": 0.0, "bonds_along_the_face": 0.125, "share_with_under_four_bonds": 0.0}, "largest_force_left_ev_angstrom": 0.1, "quench_ps": 14.1, "structure_from_learned_potential": {"lattice_angstrom": [[11.361, 0.0, 0.0], [0.0, 11.361, 0.0], [0.0, 0.0, 31.384]], "sites_fractional": [["Ge", 0.0145, 0.021, 0.4514], ["Ge", 0.2346, 0.217, 0.4575], ["Ge", 0.0035, 0.4733, 0.4494], ["Ge", 0.2712, 0.7827, 0.4514], ["Ge", 0.5006, 0.9655, 0.4534], ["Ge", 0.7886, 0.25, 0.4633], ["Ge", 0.5115, 0.5168, 0.4525], ["Ge", 0.7375, 0.7277, 0.4579], ["Ge", 0.1365, 0.3564, 0.406], ["Ge", 0.3826, 0.1159, 0.4124], ["Ge", 0.1274, 0.8831, 0.4068], ["Ge", 0.3733, 0.6298, 0.4077], ["Ge", 0.6343, 0.3645, 0.416], ["Ge", 0.8814, 0.1311, 0.4059], ["Ge", 0.6315, 0.8607, 0.4059], ["Ge", 0.8795, 0.6196, 0.4112], ["Ge", 0.0016, 0.2515, 0.36], ["Ge", 0.2548, 0.004, 0.3624], ["Ge", 0.0007, 0.7504, 0.3646], ["Ge", 0.2503, 0.4993, 0.3635], ["Ge", 0.5025, 0.2487, 0.3667], ["Ge", 0.7513, 0.0002, 0.3637], ["Ge", 0.4995, 0.747, 0.3609], ["Ge", 0.7491, 0.4962, 0.3656], ["Ge", 0.125, 0.125, 0.3167], ["Ge", 0.375, 0.375, 0.3167], ["Ge", 0.125, 0.625, 0.3167], ["Ge", 0.375, 0.875, 0.3167], ["Ge", 0.625, 0.125, 0.3167], ["Ge", 0.875, 0.375, 0.3167], ["Ge", 0.625, 0.625, 0.3167], ["Ge", 0.875, 0.875, 0.3167], ["Ge", 0.0, 0.0, 0.2715], ["Ge", 0.25, 0.25, 0.2715], ["Ge", 0.0, 0.5, 0.2715], ["Ge", 0.25, 0.75, 0.2715], ["Ge", 0.5, 0.0, 0.2715], ["Ge", 0.75, 0.25, 0.2715], ["Ge", 0.5, 0.5, 0.2715], ["Ge", 0.75, 0.75, 0.2715], ["Ge", 0.125, 0.375, 0.2262], ["Ge", 0.375, 0.125, 0.2262], ["Ge", 0.125, 0.875, 0.2262], ["Ge", 0.375, 0.625, 0.2262], ["Ge", 0.625, 0.375, 0.2262], ["Ge", 0.875, 0.125, 0.2262], ["Ge", 0.625, 0.875, 0.2262], ["Ge", 0.875, 0.625, 0.2262], ["Ge", 0.0, 0.25, 0.181], ["Ge", 0.25, 0.0, 0.181], ["Ge", 0.0, 0.75, 0.181], ["Ge", 0.25, 0.5, 0.181], ["Ge", 0.5, 0.25, 0.181], ["Ge", 0.75, 0.0, 0.181], ["Ge", 0.5, 0.75, 0.181], ["Ge", 0.75, 0.5, 0.181], ["Ge", 0.125, 0.125, 0.1357], ["Ge", 0.375, 0.375, 0.1357], ["Ge", 0.125, 0.625, 0.1357], ["Ge", 0.375, 0.875, 0.1357], ["Ge", 0.625, 0.125, 0.1357], ["Ge", 0.875, 0.375, 0.1357], ["Ge", 0.625, 0.625, 0.1357], ["Ge", 0.875, 0.875, 0.1357], ["Ge", 0.9963, 0.0007, 0.0915], ["Ge", 0.2544, 0.2514, 0.0918], ["Ge", 0.9983, 0.504, 0.0871], ["Ge", 0.2501, 0.7523, 0.0874], ["Ge", 0.4988, 0.9991, 0.0886], ["Ge", 0.7493, 0.2564, 0.0899], ["Ge", 0.4963, 0.504, 0.0883], ["Ge", 0.7546, 0.7508, 0.0902], ["Ge", 0.1345, 0.3759, 0.046], ["Ge", 0.3763, 0.1322, 0.0443], ["Ge", 0.1198, 0.8823, 0.045], ["Ge", 0.3796, 0.6344, 0.0394], ["Ge", 0.6239, 0.3791, 0.0441], ["Ge", 0.887, 0.1386, 0.0472], ["Ge", 0.635, 0.8785, 0.0454], ["Ge", 0.879, 0.6389, 0.0409], ["Ge", 0.0555, 0.2147, 0.0029], ["Ge", 0.2157, 0.0396, 0.0042], ["Ge", 0.0053, 0.7672, 0.9915], ["Ge", 0.2742, 0.4786, 0.9966], ["Ge", 0.5026, 0.2534, 0.9963], ["Ge", 0.7353, 0.0388, 0.0056], ["Ge", 0.5389, 0.7392, 0.9963], ["Ge", 0.7375, 0.5187, 0.0003], ["O", 0.6761, 0.1734, 0.7446], ["Hf", 0.4253, 0.7387, 0.7964], ["O", 0.3846, 0.8739, 0.4727], ["Hf", 0.8553, 0.3727, 0.6476], ["O", 0.4097, 0.1057, 0.7847], ["Hf", 0.7768, 0.9809, 0.8191], ["O", 0.7029, 0.4678, 0.663], ["Hf", 0.9744, 0.6758, 0.6827], ["O", 0.8559, 0.9564, 0.7591], ["O", 0.9341, 0.9095, 0.8458], ["O", 0.0974, 0.6685, 0.9644], ["Hf", 0.2462, 0.1539, 0.7709], ["Hf", 0.763, 0.9813, 0.5201], ["O", 0.6938, 0.6372, 0.5857], ["Hf", 0.7075, 0.9026, 0.6455], ["Hf", 0.4878, 0.4533, 0.8226], ["Hf", 0.5279, 0.6746, 0.8951], ["O", 0.5993, 0.9744, 0.7965], ["O", 0.2502, 0.487, 0.94], ["Hf", 0.8264, 0.0888, 0.7152], ["O", 0.2021, 0.81, 0.8841], ["O", 0.9509, 0.5974, 0.5564], ["Mg", 0.6984, 0.8084, 0.7435], ["O", 0.2268, 0.5443, 0.5646], ["Hf", 0.3647, 0.8895, 0.914], ["Mg", 0.4561, 0.7726, 0.6967], ["O", 0.5804, 0.1708, 0.8525], ["Hf", 0.2549, 0.5702, 0.6293], ["Hf", 0.3431, 0.3334, 0.6812], ["O", 0.6171, 0.1315, 0.9878], ["O", 0.4748, 0.505, 0.8913], ["O", 0.311, 0.7241, 0.7329], ["Hf", 0.1279, 0.8967, 0.6177], ["O", 0.2243, 0.7538, 0.5913], ["O", 0.8451, 0.0021, 0.6619], ["O", 0.1052, 0.0644, 0.6049], ["O", 0.0907, 0.458, 0.774], ["O", 0.9501, 0.2095, 0.7306], ["O", 0.0788, 0.8773, 0.7853], ["O", 0.5246, 0.8106, 0.9471], ["Hf", 0.1102, 0.1854, 0.8853], ["O", 0.263, 0.5024, 0.6944], ["Hf", 0.7216, 0.2961, 0.8006], ["O", 0.0913, 0.0085, 0.8971], ["O", 0.8536, 0.7351, 0.7266], ["O", 0.5014, 0.0112, 0.9069], ["O", 0.2973, 0.2876, 0.4994], ["O", 0.5031, 0.2515, 0.9384], ["Hf", 0.5797, 0.5794, 0.6406], ["Hf", 0.6265, 0.3325, 0.7068], ["O", 0.4915, 0.4322, 0.679], ["O", 0.2041, 0.0337, 0.7309], ["O", 0.7391, 0.9976, 0.8805], ["O", 0.6715, 0.4419, 0.8347], ["Hf", 0.1948, 0.6475, 0.9118], ["O", 0.4944, 0.5206, 0.5893], ["O", 0.6656, 0.9591, 0.7086], ["O", 0.2824, 0.9594, 0.963], ["Hf", 0.1396, 0.2348, 0.6135], ["O", 0.1186, 0.1195, 0.4755], ["O", 0.1879, 0.7399, 0.4951], ["O", 0.8957, 0.3695, 0.4814], ["O", 0.2642, 0.2955, 0.7361], ["O", 0.6272, 0.6181, 0.4757], ["O", 0.555, 0.6313, 0.8287], ["O", 0.1468, 0.1272, 0.8235], ["Hf", 0.8868, 0.3464, 0.916], ["O", 0.7017, 0.6781, 0.8934], ["O", 0.0428, 0.3463, 0.875], ["O", 0.6174, 0.7478, 0.6641], ["O", 0.3582, 0.5653, 0.7924], ["Hf", 0.9106, 0.9818, 0.9072], ["O", 0.552, 0.3576, 0.7707], ["O", 0.7684, 0.784, 0.5097], ["O", 0.3883, 0.375, 0.9859], ["Hf", 0.964, 0.4192, 0.5425], ["O", 0.8248, 0.4462, 0.9644], ["Mg", 0.306, 0.4291, 0.5305], ["O", 0.7569, 0.243, 0.6718], ["O", 0.782, 0.0336, 0.953], ["O", 0.0154, 0.8146, 0.5726], ["Hf", 0.3725, 0.3555, 0.9126], ["O", 0.0942, 0.8418, 0.6775], ["Hf", 0.2204, 0.566, 0.7493], ["Hf", 0.4806, 0.0328, 0.8427], ["Hf", 0.8463, 0.7379, 0.5758], ["Hf", 0.5592, 0.6187, 0.5428], ["O", 0.9356, 0.1576, 0.9016], ["Hf", 0.0136, 0.4823, 0.8365], ["Hf", 0.1196, 0.6758, 0.5468], ["O", 0.7655, 0.3852, 0.7433], ["O", 0.2481, 0.2344, 0.9176], ["Mg", 0.3884, 0.8, 0.5991], ["O", 0.8455, 0.3871, 0.5856], ["O", 0.3076, 0.9353, 0.6254], ["O", 0.312, 0.0061, 0.8648], ["O", 0.1478, 0.5766, 0.858], ["O", 0.4627, 0.8182, 0.8576], ["O", 0.3776, 0.3395, 0.8488], ["O", 0.4035, 0.6721, 0.6461], ["Hf", 0.9284, 0.7804, 0.7819], ["O", 0.944, 0.8596, 0.9536], ["O", 0.4491, 0.5036, 0.5039], ["Hf", 0.9464, 0.376, 0.7444], ["O", 0.5627, 0.9901, 0.6259], ["O", 0.5371, 0.7609, 0.7514], ["O", 0.9354, 0.4934, 0.6922], ["O", 0.0768, 0.5119, 0.4967], ["O", 0.6252, 0.615, 0.9779], ["O", 0.4271, 0.9522, 0.7045], ["Hf", 0.6433, 0.1288, 0.9152], ["Hf", 0.1914, 0.859, 0.7373], ["O", 0.9207, 0.627, 0.8131], ["O", 0.7753, 0.1616, 0.5088], ["O", 0.0829, 0.6861, 0.74], ["O", 0.7582, 0.7806, 0.8054], ["O", 0.2587, 0.3885, 0.6262], ["O", 0.6038, 0.985, 0.4949], ["O", 0.0926, 0.6139, 0.6404], ["O", 0.8936, 0.3676, 0.8049], ["O", 0.8731, 0.4992, 0.8777], ["O", 0.0196, 0.2933, 0.9578], ["O", 0.9152, 0.9633, 0.489], ["O", 0.859, 0.7484, 0.6386], ["O", 0.0908, 0.319, 0.5603], ["O", 0.0133, 0.2908, 0.6484], ["Hf", 0.1568, 0.9336, 0.8424], ["O", 0.7676, 0.9085, 0.579], ["Hf", 0.7524, 0.6059, 0.8418], ["O", 0.4816, 0.7589, 0.552], ["Hf", 0.5402, 0.0551, 0.7413], ["O", 0.7357, 0.2729, 0.9079], ["O", 0.2982, 0.184, 0.6453], ["O", 0.2956, 0.8676, 0.7957], ["Hf", 0.4161, 0.0489, 0.6523], ["O", 0.8051, 0.1482, 0.8132], ["O", 0.4866, 0.1924, 0.695], ["O", 0.3579, 0.7008, 0.923]]}, "structure_after_r2scan": {"lattice_angstrom": [[11.361, 0.0, 0.0], [0.0, 11.361, 0.0], [0.0, 0.0, 31.384]], "sites_fractional": [["Ge", 0.0119, 0.0201, 0.4538], ["Ge", 0.2318, 0.2215, 0.4654], ["Ge", 0.9877, 0.4716, 0.4492], ["Ge", 0.2652, 0.778, 0.4533], ["Ge", 0.4933, 0.9649, 0.4545], ["Ge", 0.7799, 0.2451, 0.4611], ["Ge", 0.5097, 0.511, 0.4519], ["Ge", 0.7285, 0.7267, 0.4573], ["Ge", 0.1334, 0.3578, 0.4098], ["Ge", 0.3763, 0.1211, 0.4149], ["Ge", 0.1242, 0.8808, 0.4078], ["Ge", 0.371, 0.6273, 0.4086], ["Ge", 0.6305, 0.3629, 0.4139], ["Ge", 0.8807, 0.1276, 0.4056], ["Ge", 0.6262, 0.8628, 0.4061], ["Ge", 0.872, 0.6206, 0.4102], ["Ge", 0.0032, 0.2511, 0.3615], ["Ge", 0.2527, 0.004, 0.3642], ["Ge", 0.999, 0.7498, 0.3646], ["Ge", 0.2476, 0.4969, 0.3644], ["Ge", 0.4986, 0.2459, 0.3663], ["Ge", 0.75, 0.9986, 0.3636], ["Ge", 0.497, 0.7454, 0.3617], ["Ge", 0.7466, 0.4951, 0.3649], ["Ge", 0.125, 0.125, 0.3167], ["Ge", 0.375, 0.375, 0.3167], ["Ge", 0.125, 0.625, 0.3167], ["Ge", 0.375, 0.875, 0.3167], ["Ge", 0.625, 0.125, 0.3167], ["Ge", 0.875, 0.375, 0.3167], ["Ge", 0.625, 0.625, 0.3167], ["Ge", 0.875, 0.875, 0.3167], ["Ge", 0.0, 0.0, 0.2715], ["Ge", 0.25, 0.25, 0.2715], ["Ge", 0.0, 0.5, 0.2715], ["Ge", 0.25, 0.75, 0.2715], ["Ge", 0.5, 0.0, 0.2715], ["Ge", 0.75, 0.25, 0.2715], ["Ge", 0.5, 0.5, 0.2715], ["Ge", 0.75, 0.75, 0.2715], ["Ge", 0.125, 0.375, 0.2262], ["Ge", 0.375, 0.125, 0.2262], ["Ge", 0.125, 0.875, 0.2262], ["Ge", 0.375, 0.625, 0.2262], ["Ge", 0.625, 0.375, 0.2262], ["Ge", 0.875, 0.125, 0.2262], ["Ge", 0.625, 0.875, 0.2262], ["Ge", 0.875, 0.625, 0.2262], ["Ge", 0.0, 0.25, 0.181], ["Ge", 0.25, 0.0, 0.181], ["Ge", 0.0, 0.75, 0.181], ["Ge", 0.25, 0.5, 0.181], ["Ge", 0.5, 0.25, 0.181], ["Ge", 0.75, 0.0, 0.181], ["Ge", 0.5, 0.75, 0.181], ["Ge", 0.75, 0.5, 0.181], ["Ge", 0.125, 0.125, 0.1357], ["Ge", 0.375, 0.375, 0.1357], ["Ge", 0.125, 0.625, 0.1357], ["Ge", 0.375, 0.875, 0.1357], ["Ge", 0.625, 0.125, 0.1357], ["Ge", 0.875, 0.375, 0.1357], ["Ge", 0.625, 0.625, 0.1357], ["Ge", 0.875, 0.875, 0.1357], ["Ge", 0.9966, 0.9997, 0.0913], ["Ge", 0.2525, 0.2523, 0.0917], ["Ge", 0.996, 0.5048, 0.0879], ["Ge", 0.2485, 0.7516, 0.0874], ["Ge", 0.4972, 0.9991, 0.089], ["Ge", 0.7487, 0.2553, 0.0897], ["Ge", 0.4949, 0.504, 0.0877], ["Ge", 0.7516, 0.7518, 0.0905], ["Ge", 0.126, 0.3721, 0.046], ["Ge", 0.3708, 0.1278, 0.0442], ["Ge", 0.1195, 0.8813, 0.0436], ["Ge", 0.3743, 0.6331, 0.0372], ["Ge", 0.6212, 0.3766, 0.0428], ["Ge", 0.8829, 0.1337, 0.0461], ["Ge", 0.6279, 0.8748, 0.0444], ["Ge", 0.8732, 0.6376, 0.041], ["Ge", 0.0515, 0.2091, 0.0025], ["Ge", 0.2163, 0.0339, 0.0007], ["Ge", 0.9977, 0.7668, 0.9923], ["Ge", 0.2657, 0.4731, 0.9977], ["Ge", 0.498, 0.2459, 0.9974], ["Ge", 0.7306, 0.0317, 0.0053], ["Ge", 0.5305, 0.7391, 0.9931], ["Ge", 0.7323, 0.5198, 0.0], ["O", 0.6464, 0.1598, 0.7417], ["Hf", 0.4034, 0.7125, 0.7961], ["O", 0.3745, 0.8765, 0.4724], ["Hf", 0.8397, 0.3598, 0.6471], ["O", 0.3695, 0.1079, 0.7778], ["Hf", 0.735, 0.9561, 0.8182], ["O", 0.6872, 0.4573, 0.6617], ["Hf", 0.9587, 0.658, 0.6833], ["O", 0.8339, 0.9293, 0.7604], ["O", 0.8929, 0.8803, 0.8456], ["O", 0.09, 0.6661, 0.9663], ["Hf", 0.2031, 0.1405, 0.7617], ["Hf", 0.7546, 0.9757, 0.5214], ["O", 0.6737, 0.6332, 0.5859], ["Hf", 0.6929, 0.8916, 0.6497], ["Hf", 0.4717, 0.4271, 0.822], ["Hf", 0.5023, 0.6507, 0.8943], ["O", 0.5557, 0.9903, 0.8012], ["O", 0.2327, 0.4758, 0.9417], ["Hf", 0.808, 0.0762, 0.7245], ["O", 0.1994, 0.802, 0.8842], ["O", 0.9302, 0.5884, 0.558], ["Mg", 0.6759, 0.7717, 0.7384], ["O", 0.2114, 0.5323, 0.5612], ["Hf", 0.3663, 0.8872, 0.9082], ["Mg", 0.4363, 0.7566, 0.6966], ["O", 0.5999, 0.1873, 0.8492], ["Hf", 0.233, 0.5595, 0.6267], ["Hf", 0.3266, 0.3176, 0.6758], ["O", 0.6086, 0.1219, 0.9881], ["O", 0.4353, 0.4821, 0.8878], ["O", 0.2944, 0.6974, 0.732], ["Hf", 0.111, 0.882, 0.617], ["O", 0.2049, 0.7343, 0.5921], ["O", 0.8213, 0.9926, 0.6689], ["O", 0.0802, 0.049, 0.6036], ["O", 0.0715, 0.4424, 0.7747], ["O", 0.9415, 0.1946, 0.7322], ["O", 0.06, 0.8532, 0.7866], ["O", 0.5192, 0.809, 0.9432], ["Hf", 0.09, 0.1716, 0.8806], ["O", 0.2439, 0.4846, 0.6886], ["Hf", 0.7037, 0.2726, 0.801], ["O", 0.0713, 0.9929, 0.89], ["O", 0.8386, 0.713, 0.7271], ["O", 0.4878, 0.0246, 0.8976], ["O", 0.2923, 0.2795, 0.5101], ["O", 0.4884, 0.2395, 0.9395], ["Hf", 0.5616, 0.5646, 0.6401], ["Hf", 0.6093, 0.3183, 0.7056], ["O", 0.4751, 0.4193, 0.6764], ["O", 0.1731, 0.0062, 0.7271], ["O", 0.7273, 0.0019, 0.8784], ["O", 0.6515, 0.4225, 0.8344], ["Hf", 0.1844, 0.6424, 0.9138], ["O", 0.4764, 0.5027, 0.5859], ["O", 0.6389, 0.9361, 0.7126], ["O", 0.2831, 0.9586, 0.9586], ["Hf", 0.1191, 0.2177, 0.6094], ["O", 0.1161, 0.1179, 0.4773], ["O", 0.1777, 0.7384, 0.4959], ["O", 0.8798, 0.3675, 0.4791], ["O", 0.2352, 0.2851, 0.729], ["O", 0.6214, 0.6158, 0.4751], ["O", 0.5335, 0.6037, 0.8275], ["O", 0.1289, 0.1146, 0.819], ["Hf", 0.8761, 0.3405, 0.9175], ["O", 0.676, 0.6555, 0.8929], ["O", 0.0311, 0.3365, 0.8742], ["O", 0.6036, 0.7272, 0.6688], ["O", 0.3379, 0.534, 0.7908], ["Hf", 0.8948, 0.9679, 0.9038], ["O", 0.5312, 0.3404, 0.7697], ["O", 0.7617, 0.7848, 0.5082], ["O", 0.3762, 0.3651, 0.9857], ["Hf", 0.9419, 0.4112, 0.5425], ["O", 0.8254, 0.4543, 0.9642], ["Mg", 0.3321, 0.4123, 0.5493], ["O", 0.7428, 0.2339, 0.672], ["O", 0.7675, 0.0183, 0.9517], ["O", 0.0004, 0.8034, 0.5713], ["Hf", 0.3519, 0.3377, 0.9161], ["O", 0.0784, 0.8186, 0.6755], ["Hf", 0.2051, 0.5382, 0.7458], ["Hf", 0.4436, 0.1051, 0.8404], ["Hf", 0.8323, 0.7318, 0.5777], ["Hf", 0.5468, 0.6082, 0.5418], ["O", 0.92, 0.1479, 0.8996], ["Hf", 0.9954, 0.4733, 0.8367], ["Hf", 0.1018, 0.6607, 0.545], ["O", 0.7458, 0.3693, 0.7436], ["O", 0.2272, 0.2183, 0.9156], ["Mg", 0.3688, 0.7851, 0.5968], ["O", 0.8232, 0.3764, 0.5846], ["O", 0.2888, 0.9238, 0.6208], ["O", 0.3028, 0.9981, 0.8593], ["O", 0.1232, 0.571, 0.8613], ["O", 0.4362, 0.7817, 0.8579], ["O", 0.3847, 0.2817, 0.851], ["O", 0.3878, 0.6592, 0.6437], ["Hf", 0.9018, 0.7695, 0.7844], ["O", 0.936, 0.8546, 0.953], ["O", 0.4525, 0.4842, 0.5026], ["Hf", 0.9256, 0.3615, 0.7458], ["O", 0.5471, 0.9736, 0.6277], ["O", 0.5137, 0.7468, 0.7526], ["O", 0.9181, 0.4764, 0.6926], ["O", 0.0496, 0.5175, 0.4967], ["O", 0.6125, 0.609, 0.9785], ["O", 0.3997, 0.9359, 0.7027], ["Hf", 0.6374, 0.1219, 0.9158], ["Hf", 0.1708, 0.8309, 0.7372], ["O", 0.8936, 0.6085, 0.811], ["O", 0.7603, 0.1584, 0.5061], ["O", 0.0717, 0.6622, 0.7369], ["O", 0.7239, 0.7643, 0.8036], ["O", 0.2591, 0.376, 0.617], ["O", 0.5938, 0.9802, 0.4966], ["O", 0.0673, 0.5909, 0.6372], ["O", 0.8742, 0.3458, 0.8064], ["O", 0.8539, 0.485, 0.877], ["O", 0.0058, 0.2863, 0.9586], ["O", 0.9103, 0.9661, 0.4909], ["O", 0.8417, 0.7422, 0.6395], ["O", 0.0624, 0.3021, 0.5571], ["O", 0.0001, 0.2801, 0.6457], ["Hf", 0.1548, 0.9171, 0.8393], ["O", 0.7553, 0.9037, 0.5797], ["Hf", 0.7287, 0.5859, 0.841], ["O", 0.4588, 0.7429, 0.5484], ["Hf", 0.5118, 0.0384, 0.7411], ["O", 0.7234, 0.2694, 0.9187], ["O", 0.2758, 0.1683, 0.6415], ["O", 0.2766, 0.8426, 0.7935], ["Hf", 0.3964, 0.0339, 0.6507], ["O", 0.7879, 0.1152, 0.7993], ["O", 0.4629, 0.1784, 0.6912], ["O", 0.348, 0.6881, 0.9285]]}, "definitions": "The barrier for holes is the channel's valence edge less the insulator's, and that for electrons is the insulator's conduction edge less the channel's. By our own rule, the glass's valence edge passes over one filled level for every 20 anions, which in oxides usually puts it 0.2 to 0.7 eV under the highest, and with nitrogen can put it further. Its conduction edge passes over up to as many empty levels that are spread over fewer than ten atoms.", "run_times": ["r²SCAN and HSE06 on the channel's crystal in our DFT code (8 atoms): 44 s on 16 vCPUs (Intel Xeon).", "melt, quench and vibrations of the glass with PET-MAD, 6 runs (104 atoms): 1,799 to 2,653 s each on 4 vCPUs (AMD EPYC).", "r²SCAN relaxation of the glass in our DFT code, 6 runs (104 atoms): 200 to 712 s each on 16 vCPUs (AMD EPYC).", "levels of the glass in our DFT code, once with HSE06 and twice with dielectric-dependent PBE0, 6 runs (104 atoms): 451 to 629 s each on 16 vCPUs (AMD EPYC).", "melt and quench of the insulator on the channel with PET-MAD, 10 runs (226 atoms): 525 to 1,452 s each on 16 vCPUs (AMD EPYC, Intel Xeon).", "r²SCAN relaxation of the stack in our DFT code, 10 runs (226 atoms): 323 to 952 s each on 16 vCPUs (Intel Xeon)."]}